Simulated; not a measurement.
{"formula": "Tl2AgBr2Cl2", "space_group": "Pmm2", "property": "effective masses", "method": {"name": "r²SCAN+rVV10 without spin–orbit coupling or phonons, as the bare bands' conductivity masses, averaged over each edge's carriers at 300 K", "program": "The DFT code and BoltzTraP2 26.3.1", "known_error": "We have no test on magnets, whose masses depend strongly on the functional."}, "notes": ["A carrier's mass is the harmonic mean over directions.", "The distance to the next band is the least at one k-point, among the states within 0.1 eV of the edge.", "Spin–orbit coupling on its heavy atoms can change the masses markedly.", "The moments are held in their order, which a real crystal may have lost at 300 K. Another order, even of nearly the same energy, can halve or double a heavy mass.", "Values are capped at 50 mₑ. A heavier mass is only rough, and the interpolation's noise can make it far too light.", "The remaining notes are on the crystal's structure and ground state.", "r²SCAN+rVV10 can choose the wrong magnetic order, or give one to a crystal that really has none."], "caution": "Some of these results are doubtful; see the notes after them.", "structure": {"cell": {"a": 4.109, "b": 7.363, "c": 7.381}, "sites": [["Tl", "1a", 0, 0, 0], ["Tl", "1b", 0, 0.5, 0.4622], ["Ag", "1c", 0.5, 0, 0.4854], ["Br", "2h", 0.5, 0.2468, 0.73], ["Cl", "2h", 0.5, 0.2352, 0.2486]], "relaxed_in": "r²SCAN+rVV10", "starting_structure": "a calculated one from the Open Quantum Materials Database"}, "values": {"electron_mass_mₑ": 2.9, "electron_masses_by_direction_mₑ": {"along b": 1.6, "along c": 2.6, "along a": "over 50"}, "electron_density_of_states_mass_mₑ": 9.8, "effective_density_of_conduction_states_at_300_K_per_cm3": 7.7e+20, "distance_to_the_next_conduction_band_of_its_spin_eV": 2.87, "hole_mass_mₑ": 0.54, "hole_masses_by_direction_mₑ": {"along a": 0.44, "along c": 0.61, "along b": 0.61}, "hole_density_of_states_mass_mₑ": 0.51, "effective_density_of_valence_states_at_300_K_per_cm3": 9.2e+18, "distance_to_the_next_valence_band_of_its_spin_eV": 0.26}, "ground_state": {"method": "r²SCAN+rVV10", "program": "dft", "energy_above_hull_meV_per_atom": 78, "magnetic_order": "antiferromagnetic"}, "notes_on_the_results": {"notes": ["Electrons: 1.56 mₑ along b, 2.61 along c and 210 along a, with a harmonic mean of 2.92. Their density-of-states mass, with all bands and valleys, is 9.83 mₑ. At the edge's own wavevector, the next band of its spin lies 3.72 eV higher. Among the states within 0.1 eV of the edge, that vertical distance falls to about 2.87 eV.", "The gap of these bands, 0.32 eV, is well under HSE06's, 0.91, so their edges may be other states than the real ones, or have other shapes.", "The magnetic cell is twice as large as the crystal's primitive cell. That folds the bands, so the next band can be the same one, brought from another wavevector.", "The remaining notes are on the crystal's structure and ground state.", "In r²SCAN+rVV10, a gap as narrow as this crystal's is often half the real one, or less."]}, "run_times": {"this_property": ["r²SCAN+rVV10 single point with band energies, 5 runs (14 atoms, 96 k-points, spin-polarised): from 31 s (bands at 27 k-points) to 2.1 min (bands at 320 k-points) on 16 vCPUs (Intel Xeon), summing to 6.8 min.", "BoltzTraP2, band interpolation and Boltzmann transport (14 atoms, 6 bands, 432 irreducible k-points): 5 s on 4 vCPUs (AMD EPYC).", "Together these used 1.8 vCPU-hours."]}}